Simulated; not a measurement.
{"formula": "Cs2AuCl", "space_group": "Cmcm", "property": "refractive index and optical absorption", "method": {"name": "r²SCAN+rVV10 by independent particles, moved to HSE06's gap, without excitons, local fields, phonons or spin–orbit coupling", "program": "dft", "known_error": "In our tests on 54 crystals with direct gaps over 1.2 eV, it missed the refractive index measured below the gap by 3% on average, while Abbe numbers were about a quarter too high, and absorption near the edge was often only half the measured."}, "notes": ["If p, d or f levels of Au form a band edge, spin–orbit coupling mixes them, which can brighten a weak or forbidden transition, though not one that parity forbids, and can shrink the spread between polarisations.", "Coordinates of k are in the reciprocal axes of the conventional cell."], "caution": "Some of these results are doubtful; see the notes after them.", "values": {"refractive_index_at_long_wavelengths": 2.22, "electronic_permittivity": 4.93, "refractive_index_at_589_nm": 2.32, "refractive_index_at_589_nm_by_polarisation": {"along a": 2.13, "along b": 2.43, "along c": 2.49}, "birefringence_at_long_wavelengths": 0.449, "birefringence_at_589_nm": 0.364, "abbe_number": null, "onset_of_direct_absorption_at_1_per_μm_eV": 1.54, "onset_above_band_gap_eV": 0.66, "onset_of_direct_absorption_at_10_per_μm_eV": 1.72, "direct_absorption_at_589_nm_per_μm": 11, "efficiency_of_an_ideal_solar_cell_0.5_μm_thick_by_direct_absorption_percent": 16.0}, "structure": {"cell": {"a": 4.954, "b": 26.715, "c": 4.865}, "sites": [["Cs", "4c", 0, 0.0648, 0.25], ["Cs", "4c", 0, 0.319, 0.25], ["Au", "4c", 0, 0.4682, 0.25], ["Cl", "4c", 0, 0.191, 0.25]], "relaxed_in": "r²SCAN+rVV10", "starting_structure": "a calculated one from the Alexandria database"}, "ground_state": {"method": "r²SCAN+rVV10", "program": "dft", "energy_above_hull_meV_per_atom": 34, "magnetic_order": "none"}, "notes_on_the_results": {"notes": ["Every transition is moved up by 0.05 eV, which makes the least direct gap 0.88 eV, as in HSE06. That is also its band gap.", "The transition across r²SCAN+rVV10's least direct gap, at a point near k = (0.5, 0, 0), is weak: its Kane energy 2|p|²/m is 0.01 eV, as a mean over polarisations (0.00 along a, 0.04 along b and 0.00 along c). The first transition at that point whose mean Kane energy is 1 eV or more lies 0.84 eV higher.", "Direct absorption that is under 1 per μm, but can still matter in a thick piece, begins at the least direct gap of 0.88 eV.", "Some polarisation reaches 1 per μm at 1.53 eV, and at 1.79 eV all of them do, a spread of 0.26 eV. By axis, it is first reached at 1.69 eV along a, 1.79 eV along b and 1.53 eV along c.", "Up to 8 eV, the mean ε₂, smoothed by 0.1 eV, has peaks of 2.8 at 1.8 eV, 4.5 at 3.1 eV, 3.0 at 4.0 eV and 2.5 at 5.8 eV.", "Light of 589 nm lies above the direct gap, so the index there is the real part of a complex one, which we haven't tested and which can change fast with the wavelength. The mean index rises by 0.1188 from 656 to 486 nm, for an Abbe number of 11.1, which doesn't count, since the crystal absorbs at or near those wavelengths.", "Sunlight (AM1.5G) offers 52.1 mA/cm² above the band gap of 0.88 eV, of which a film 500 nm thick on a mirror, with no reflection at its front, absorbs 29.9. With only the radiative loss of a perfect absorber with that gap, a film's efficiency would be 16.0%.", "The onsets share the error of HSE06's gap. In our tests on 27 semiconductors to which it gave under 1 eV, HSE06 missed the measured gap by 0.2 eV on average.", "The remaining notes are on the crystal's structure and ground state.", "In our tests on compounds of Rh, Ir, Pd, Pt or Au with oxygen or a halogen, so narrow a gap in r²SCAN+rVV10 was typically 45 to 65% narrower than HSE06's, which may itself be too wide."]}, "run_times": {"this_property": ["HSE06 single point with band energies (8 atoms, 60 k-points, bands at 5 k-points): 22 s on 16 vCPUs (AMD EPYC).", "r²SCAN+rVV10 single point with independent-particle optics (8 atoms, 100 k-points, 98 bands, k·p interpolation between the k-points): 39 s on 4 vCPUs (AMD EPYC).", "r²SCAN+rVV10 single point with independent-particle optics (8 atoms, 100 k-points, 1 k-point for the optics, 15 empty bands): 52 s on 4 vCPUs (Intel Xeon).", "Together these used 12 vCPU-minutes."]}}